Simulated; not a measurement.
{"formula": "Sr10Mg5WMo4O30", "space_group": "P-1", "property": "band gap", "method": {"name": "HSE06, without phonons or spin–orbit coupling, but for the values that name the coupling", "program": "dft", "known_error": "In our tests on 25 oxides of early transition metals to which it gave 2 to 4 eV, HSE06 missed the measured gap, mostly an edge of absorption, by 0.4 eV on average, and was usually too wide."}, "notes": ["Whether the gap is direct is left open, since the calculated cell is nearly 5 copies of a smaller one, whose bands it folds together.", "The change that spin–orbit coupling makes to the gap is from HSE06 made self-consistent with it."], "values": {"band_gap_eV": 3.59, "gap_type": null, "least_direct_gap_eV": null, "band_gap_with_spin_orbit_eV": 3.59}, "structure": {"cell": {"a": 5.561, "b": 5.596, "c": 23.002, "alpha": 89.49, "beta": 83.06, "gamma": 60.21}, "sites": [["Sr", "2i", 0.1001, 0.95, 0.8501], ["Sr", "2i", 0.1004, 0.4498, 0.3493], ["Sr", "2i", 0.3001, 0.35, 0.05], ["Sr", "2i", 0.2995, 0.8501, 0.5506], ["Sr", "2i", 0.5001, 0.7499, 0.2499], ["Mg", "1a", 0, 0, 0], ["Mg", "2i", 0.2, 0.4, 0.1998], ["Mg", "2i", 0.4004, 0.7999, 0.4002], ["W", "1g", 0, 0.5, 0.5], ["Mo", "2i", 0.1999, 0.9001, 0.7001], ["Mo", "2i", 0.4, 0.3, 0.9001], ["O", "2i", -0.0081, 0.7624, 0.2517], ["O", "2i", 0.0351, 0.2226, 0.2585], ["O", "2i", 0.0617, 0.9339, 0.3549], ["O", "2i", 0.139, 0.4662, 0.845], ["O", "2i", 0.1646, 0.1776, 0.9413], ["O", "2i", 0.2084, 0.6374, 0.9482], ["O", "2i", 0.1935, 0.1623, 0.4517], ["O", "2i", 0.2359, 0.6234, 0.4591], ["O", "2i", 0.2596, 0.3344, 0.5556], ["O", "2i", 0.3389, 0.8663, 0.0449], ["O", "2i", 0.3646, 0.5776, 0.1411], ["O", "2i", 0.4084, 0.0374, 0.1481], ["O", "2i", 0.3918, 0.5629, 0.6519], ["O", "2i", 0.4347, 0.0231, 0.659], ["O", "2i", 0.4613, 0.7339, 0.7552]], "relaxed_in": "r²SCAN", "starting_structure": "a calculated one from the Materials Project"}, "ground_state": {"method": "r²SCAN", "program": "dft", "energy_above_hull_meV_per_atom": 0, "band_gap_eV": 2.61, "band_gap_with_spin_orbit_eV": 2.61, "magnetic_order": "none"}, "run_times": {"this_property": ["HSE06 single point with band energies (50 atoms, 16 k-points, bands at 7 k-points): 48 s on 32 vCPUs (AMD EPYC).", "HSE06 single point with band energies (50 atoms, 9 k-points, bands at 2 k-points): 43 s on 16 vCPUs (AMD EPYC).", "HSE06+SOC single point with band energies (50 atoms, 9 k-points, bands at 2 k-points): 3.7 min on 32 vCPUs (AMD EPYC).", "Together these used 2.6 vCPU-hours."]}}